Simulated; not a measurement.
{"formula": "Sr3SiO", "space_group": "Imma", "property": "dielectric response", "method": {"name": "r²SCAN perturbation theory for the field, and r²SCAN+rVV10 finite displacements for the vibrations, at 0 K", "program": "dft", "known_error": "In our tests against measurements, in r²SCAN, electronic permittivities of main-group and closed-shell compounds were typically 4% too high (65 crystals), and static ones from 20 to 40 were 16% off (20, mostly measured at room temperature)."}, "notes": ["In our tests on crystals that have gaps under 1.5 eV and no Pb or Bi, the electronic permittivity was up to 40% off.", "The indices and the reflectance, at normal incidence, hold well below the gap and above the vibrations, and the polarisability is by Clausius and Mossotti's relation. A single permittivity is a mean over directions, and the single index and the reflectance follow from the mean electronic permittivity. The principal indices are listed lowest first, and the birefringence is their spread.", "Tensors have x along a and y in the plane of a and b, and a Born tensor is that of the atom at its site's listed position, with a row for each direction of the field. An element's sites are numbered in the structure's order.", "The listed frequencies are harmonic, at Γ and transverse, with each degenerate set given once. Stability away from Γ wasn't calculated.", "The remaining notes are on the crystal's structure and ground state.", "A measured crystal that otherwise matches it is reported with a distortion to a lower symmetry, which the calculated one lacks."], "caution": "Some of these results are doubtful; see the notes after them.", "structure": {"cell": {"a": 7.077, "b": 10.032, "c": 7.121}, "sites": [["Sr", "4e", 0, 0.25, 0.0594], ["Sr", "8g", 0.25, 0.5308, 0.25], ["Si", "4e", 0, 0.25, 0.504], ["O", "4a", 0, 0, 0]], "relaxed_in": "r²SCAN+rVV10", "starting_structure": "a guess, made by putting other elements into another crystal's structure, and relaxing or resizing it with learned potentials"}, "values": {"static_permittivity": 29.3, "electronic_permittivity": 12.3, "ionic_permittivity": 17.0, "refractive_index": 3.51, "principal_refractive_indices": [3.459, 3.516, 3.547], "birefringence": 0.089, "reflectance_below_the_gap": 0.309, "electronic_polarisability_Å3_per_formula_unit": 23.8, "static_permittivity_tensor": [[33.8, 0, 0], [0, 27.7, 0], [0, 0, 26.3]], "electronic_permittivity_tensor": [[12.4, 0, 0], [0, 12.0, 0], [0, 0, 12.6]], "born_charges_e": [{"site": "Sr1", "mean": 2.31, "tensor": [[2.55, 0, 0], [0, 1.9, 0], [0, 0, 2.48]]}, {"site": "Sr2", "mean": 2.37, "tensor": [[2.31, 0, -0.41], [0, 2.46, 0], [-0.38, 0, 2.33]]}, {"site": "Si", "mean": -3.96, "tensor": [[-4.06, 0, 0], [0, -3.76, 0], [0, 0, -4.06]]}, {"site": "O", "mean": -3.08, "tensor": [[-3.11, 0, 0], [0, -3.06, 0.08], [0, 0.03, -3.08]]}], "infrared_active_frequencies_cm-1": [72, 95, 137, 150, 169, 169, 174, 181, 274, 285, 285, 345, 360], "permittivity_that_each_adds": [0.46, 0.44, 5.73, 4.35, 0.12, 0.02, 0.14, 3.19, 0.83, 0.79, 0.84, 0.02, 0.03], "other_optical_frequencies_cm-1": [12, 24, 59, 85, 118, 119, 140, 141, 149, 176, 178, 204, 231, 356], "highest_polar_longitudinal_frequency_cm-1": 363}, "ground_state": {"method": "r²SCAN+rVV10", "program": "dft", "energy_above_hull_meV_per_atom": 0, "magnetic_order": "none"}, "notes_on_the_results": {"notes": ["The least direct gap is only 0.35 eV in r²SCAN, whose gaps are usually too narrow, so the electronic permittivity and the figures that follow from it may be too large. In our tests r²SCAN's ε∞ was 7% above measurement in GaAs, but 29% in Cu₂O, whose band edge has d states.", "Of the 17.0 that the ions add to the mean permittivity, 5.73 comes from the vibration at 137 cm⁻¹ (kinetic energy 77% Si and 22% Sr), 4.35 from that at 150 cm⁻¹ (85% Si and 15% Sr) and 3.19 from that at 181 cm⁻¹ (75% Si and 24% Sr). The lowest vibration that adds 0.1 or more is at 72 cm⁻¹ (98% Sr), and adds 0.46. The polar vibrations' mean frequency, weighted by what each adds and taken over inverse squares, is 148 cm⁻¹.", "The lowest optical vibration's kinetic energy is 100% Sr, and the highest one's 100% O.", "The lowest frequency is too near zero to tell whether the crystal would distort, since for such a vibration a real one under 20 cm⁻¹ can't be told from an imaginary one.", "The structure's symmetry forbids piezoelectricity.", "The remaining notes are on the crystal's structure and ground state.", "In r²SCAN+rVV10, a gap as narrow as this crystal's is often half the real one, or less."]}, "run_times": {"this_property": ["r²SCAN+rVV10 finite-difference Γ-point phonons with their ground state (10 atoms, 144 k-points): 87 s on 16 vCPUs (AMD EPYC).", "r²SCAN DFPT permittivity and Born charges with their ground state (10 atoms, 144 k-points, 9×9×9 k-mesh for the density and further k-points of its own for the field's response): 1.9 min on 16 vCPUs (AMD EPYC).", "Together these used 53 vCPU-minutes."]}}